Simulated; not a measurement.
{"film": "amorphous In–Ga–Zn oxide (In:Ga:Zn = 2:2:1)", "defect": "one added H", "method": "Plane-wave PAW DFT in VASP 6.6.1, with the potentials In_d, Ga_d_GW, Zn, O and H, at 450 eV, in a periodic amorphous cell of about 72 metal atoms, made self-consistent at the one k-point (¼, ¼, ¼). Each run begins with a rough one in PBEsol, which in a charged cell gives a BRMIX warning, as it starts from neutral atoms. Every run is a single point at a structure that r²SCAN relaxed in our DFT code, in a cell that a learned potential had quenched. A defect's structure is a minimum from a search about one site. It needn't be the lowest there, nor its charge the stable one. The cell has one defect for about 100 O, and a uniform background cancels any charge. Its O are matched to the perfect film's by the least movement, which also names any vacant site, and a distance from the defect is from the nearest of that site and its H. r²SCAN and LAK are meta-GGAs, and HSE06 is a screened hybrid. A quadrupole coupling, as NMR sees it, is C_Q = eQV_zz/h, where V_zz is the largest principal value in size of the electric field gradient at the nucleus, with the atoms at rest and no spin. η is that tensor's asymmetry, from 0 to 1, and near 1 the sign of C_Q means little. Q is 2.85783 for ²H, −25.58 for ¹⁷O, 772 for ¹¹⁵In, 107 for ⁷¹Ga and 122 for ⁶⁷Zn, in mb (Pyykkö, Mol. Phys. 116, 1328, 2018), the last good to 8%. The cores are frozen, so their polarisation is left out. The atoms described are any H, any hydroxyl's O, the nearest metal to any H on metal and, where electrons are trapped, the nearby metal or pair of metals whose spheres gain most s electrons in r²SCAN. Beside an H, those must also match the metals that hold the electrons in our DFT code. If that leaves no O or no metal, the most changed one is added, which is that within 4 Å whose 1s level the defect moves most, up or down. In, Ga and Zn count as bonded to O within 2.65, 2.35 and 2.5 Å, and to H within 2.45, 2.2 and 2.25, and H to O within 1.3.", "film's_making": "The film is modelled by 8 cubic, periodic and stoichiometric cells of 168 atoms, with no surface and no hydrogen of their own. A learned potential cooled each from a melt, at 10 K/ps from 1,900 to 700 K, at no pressure. r²SCAN relaxed the cells to zero pressure, though a cube keeps a shear stress of about 1 GPa, and aged them: it put a vacancy (neutral, and +2) or a proton at each O, or a hydride beside each metal atom, relaxed, undid that and relaxed again, and kept any form that was over 0.04 eV lower with no O–O or metal–metal bond. A wider search can still find lower ones. A sputtered or ALD film isn't made so, and its structure may differ.", "known_errors": "Against PySCF's r²SCAN with all electrons in 11 small molecules, the gradients at In, Ga and Zn were on average 10 to 12% too small with the usual potentials, and 2 to 4% with semicore ones, which free the next s and p shells. With either they were about 4% too small at O, and 3% too large at H. In four cells of amorphous InGaZnO₄, semicore potentials raised In's by 10%, Ga's by 9% and Zn's by 4%. No value here is corrected for that. In five defects' cells with the usual potentials, a cutoff of 600 eV or four k-points moved an element's in r²SCAN by under 1% on average. No larger cell was tried, and no second code has repeated a film.", "lab_check": "Against seven measured couplings of Zn, Ga and O in crystalline oxides and hydroxides, r²SCAN's median miss was 20%, which misses our bar of 15%, LAK's 20% and HSE06's 18%. r²SCAN's were 20 to 26% too small at three Ga, 43% at the one Zn, and up to 17% too large at three O. With semicore potentials, which we tried afterwards, its median miss was 18%. We found none at In or H, or in a film.", "series": "Quadrupole couplings: added H atoms in amorphous In–Ga–Zn oxide (In:Ga:Zn = 2:2:1)", "cell": {"name": "cell 8, site 164", "atoms_with_no_defect": "In28 Ga28 Zn14 O98", "side_Å": 12.98, "film's_density_g/cm³": 5.88}, "charge": "+1", "hydrogen_is": "a hydroxyl", "atoms_within_4_Å_of_the_defect_or_described_below,_by_their_numbers_in_this_cell,_xyz_in_Å": "H 168: 0.00 0.00 0.00; O 101: 0.92 -0.39 -0.22; O 137: -1.18 0.98 0.10; In 4: 1.47 1.55 -0.97; In 27: 1.34 -1.57 1.64; O 163: -0.86 -1.77 1.77; In 0: 0.61 -1.20 -2.36; In 19: -2.50 -0.46 1.04; O 155: 0.86 2.60 0.83; Ga 34: -1.03 2.62 0.91; O 116: -1.54 -0.39 -2.65; Zn 63: -2.39 1.11 -1.64; O 82: -0.35 -2.82 -1.64; O 152: 1.62 0.56 -2.89; O 162: 2.52 0.09 2.42; O 111: -2.80 -2.16 -0.23; In 3: -1.06 -3.43 0.24; Zn 58: 1.77 1.84 2.61; O 133: 0.52 3.02 -2.07; O 164: -3.78 0.70 -0.29; O 108: -2.73 0.88 2.65; O 94: 0.94 -3.73 0.95", "about_this_form": ["The film doesn't go back once this defect is undone, so its changes include a lasting rearrangement."], "nuclei": [{"nucleus": "²H of atom 168", "is": "a hydroxyl's H", "neighbours_(and_how_many_O_each_metal_has)": "nearest O at 1.020 and 1.54 Å; its O has In at 2.16 Å (5 O), In at 2.24 Å (6 O), In at 2.30 Å (6 O)", "C_Q_MHz": {"r²SCAN": 0.153, "LAK": 0.149, "HSE06": 0.153}, "η": {"r²SCAN": 0.07, "LAK": 0.07, "HSE06": 0.07}}, {"nucleus": "¹⁷O of atom 101", "is": "a hydroxyl's O", "neighbours_(and_how_many_O_each_metal_has)": "In at 2.16 Å (5 O), In at 2.24 Å (6 O), In at 2.30 Å (6 O); H at 1.020 Å", "from_the_defect_Å": 1.02, "in_the_perfect_film": "In at 2.02 Å (5 O), In at 2.11 Å (6 O), In at 2.15 Å (6 O)", "moved_from_there_Å": 0.37, "in_the_perfect_film_in_r²SCAN": {"C_Q_MHz": 7.11, "η": 0.32}, "C_Q_MHz": {"r²SCAN": 2.76, "LAK": -2.82, "HSE06": 2.83}, "η": {"r²SCAN": 0.76, "LAK": 1.0, "HSE06": 0.66}}, {"nucleus": "¹¹⁵In of atom 0", "is": "the most changed metal within 4 Å", "neighbours": "O at 2.02, 2.09, 2.21, 2.30, 2.32 and 2.34 Å; nearest metal Ga at 3.04 Å", "from_the_defect_Å": 2.71, "in_the_perfect_film": "O at 2.05, 2.11, 2.14, 2.20, 2.37 and 2.41 Å; nearest metal Ga at 3.11 Å", "moved_from_there_Å": 0.1, "in_the_perfect_film_in_r²SCAN": {"C_Q_MHz": -251, "η": 0.78}, "C_Q_MHz": {"r²SCAN": -366, "LAK": -365, "HSE06": -389}, "η": {"r²SCAN": 0.34, "LAK": 0.34, "HSE06": 0.33}}], "other_atoms_within_4_Å": {"columns": "the atom (and its neighbours), its distance from the defect in Å, C_Q in MHz in the perfect film in r²SCAN, the same here in r²SCAN, LAK and HSE06, and η here in r²SCAN", "rows": ["O 137 (InGaZn, was In2GaZn) 1.54 -3.13 -3.52 -3.40 -3.58 0.80", "In 4 (5 O) 2.35 -339 99 99 106 0.30", "In 27 (6 O) 2.64 -133 -163 -161 -173 0.86", "O 163 (In4) 2.64 -1.12 -1.24 -1.11 -1.37 0.69", "In 19 (6 O) 2.75 186 -136 -135 -141 0.99", "O 155 (InGa2Zn) 2.87 2.13 2.26 2.22 2.32 0.49", "Ga 34 (4 O) 2.96 22.9 19.5 19.6 20.2 0.80", "O 116 (In2GaZn) 3.09 1.43 1.49 1.41 1.53 0.56", "Zn 63 (4 O) 3.10 16.7 19.6 20.1 20.0 0.24", "O 82 (In3) 3.28 -3.21 -3.66 -3.37 -3.90 0.69", "O 152 (In3) 3.36 4.05 3.79 3.51 4.00 0.85", "O 162 (InGaZn) 3.50 5.93 5.91 5.58 6.10 0.43", "O 111 (In4) 3.54 1.31 1.55 1.41 1.67 0.84", "In 3 (6 O) 3.60 -204 -193 -192 -202 0.84", "Zn 58 (4 O) 3.65 29.1 28.8 29.2 29.4 0.54", "O 133 (In3) 3.70 5.04 4.80 4.35 5.13 0.34", "O 164 (InGaZn) 3.85 -3.01 2.75 2.48 2.94 0.90", "O 108 (InGaZn) 3.90 4.15 4.10 3.73 4.34 0.23", "O 94 (In3Ga) 3.96 2.76 2.40 2.22 2.54 0.53"]}, "run_times": ["r²SCAN ground state, with core levels and field gradients, in VASP, 2 runs (168 to 169 atoms): 689 to 729 s each on 16 vCPUs (AMD EPYC).", "LAK ground state, with core levels and field gradients, in VASP (169 atoms): 864 s on 16 vCPUs (Intel Xeon).", "HSE06 ground state, with core levels and field gradients, in VASP (169 atoms): 3,227 s on 16 vCPUs (Intel Xeon)."]}